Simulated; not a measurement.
{"formula": "Cs2TcBrCl5", "space_group": "I4mm", "property": "Bader charges", "method": {"name": "r²SCAN+rVV10, with Bader's analysis of the density", "program": "our DFT code", "known_error": "In our tests on over 100 crystals, our DFT code's and VASP's mean charges of an element differed by 0.01 e in the median, and by about 0.3 e at most, in perchlorates, where our DFT code's match a calculation with all the electrons."}, "notes": ["A Bader charge is not an oxidation state: in a salt it's usually smaller, and in an alloy it also counts how the atoms share the space.", "Our own script averages the atoms' charges, and gives any maximum of the density on a bond between two like atoms of a non-metal or metalloid to those atoms.", "The remaining notes are on the crystal's structure and ground state.", "Without a U, the gap in r²SCAN+rVV10 of a compound with moments on an open d shell can be several times too narrow.", "r²SCAN+rVV10 can choose the wrong magnetic order, or give one to a crystal that really has none."], "structure": {"cell": {"a": 7.302, "c": 10.1}, "sites": [["Cs", "4b", 0, 0.5, 0], ["Tc", "2a", 0, 0, 0.2505], ["Br", "2a", 0, 0, 0.0011], ["Cl", "2a", 0, 0, 0.4852], ["Cl", "8c", 0.2294, 0.2294, 0.2498]], "relaxed_in": "r²SCAN+rVV10", "starting_structure": "a calculated one from the Alexandria database"}, "values": {"mean_charges_e": {"Cs": 0.87, "Tc": 1.67, "Br": -0.51, "Cl": -0.58}, "mean_basin_volumes_Å3": {"Cs": 35.3, "Tc": 12.6, "Br": 34.0, "Cl": 30.2}}, "ground_state": {"method": "r²SCAN+rVV10", "program": "our DFT code", "energy_above_hull_meV_per_atom": 2, "magnetic_order": "antiferromagnetic"}, "run_times": {"this_property": ["Our DFT code, r²SCAN+rVV10 single point with Bader charges (18 atoms, 72 k-points, spin-polarised): 42 s on 16 vCPUs (Intel Xeon)."]}}